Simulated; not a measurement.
{"material": "amorphous Be₁O₀.₆₁N₀.₂₆ on InGaSb₂", "family": "amorphous insulators on silicon, germanium and other cubic channels", "design": {"channel": "InGaSb2", "host": "Be", "guest": null, "share": 0.3, "nitrogen": 0.3}, "what": "one periodic stack of amorphous Be₁O₀.₆₁N₀.₂₆ and InGaSb₂(001), with two interfaces", "formula": "Be129Ga24In24N36O87Sb40", "method": "A stack is periodic, with two abrupt interfaces on InGaSb₂(001), and has no native oxide, interlayer, hydrogen or fixed charge. Both of the channel's faces end in Ga and In. The insulator has just enough extra anions to take the electrons of the faces' cut bonds. The channel is an unstrained, ordered cell of eight atoms, and not a random alloy. The insulator was melted and quenched between the faces by the learned potential PET-MAD, with every mass set to 25 u, under restraints that keep the channel whole, its back bonds free of anions, the anions apart and the film unpolarised. Then r²SCAN relaxed it for up to about eight steps at one k-point, with the channel's inner planes held, and lined up the two sides by the potentials at their atoms. The insulator's edges are medians over 6 cells of the glass alone, which PET-MAD quenched and r²SCAN relaxed. They are from PBE0 with 1/ε∞ of exact exchange, in one snapshot of PET-MAD's zero-point and 300 K vibrations. The channel's edges are HSE06's at r²SCAN's lattice, with the valence edge raised as spin–orbit coupling raises r²SCAN's. The code is our DFT code, but for the channel's lattice and spin–orbit shift and the glass's ε∞, which are VASP's.", "check_against_measurements": {"summary": "This method failed its check, against internal photoemission from one group on 12 channels and photoemission from seven groups on silicon. Between channels, a change in the insulator's conduction edge over the channel's valence edge was 0.68 eV off (root mean square), where 0.5 was allowed and predicting no change gives 0.70. A change of insulator was 0.69 eV off for electrons, against 0.64, and 0.87 for holes, against 0.92. Without silica, both were about twice as far off as predicting no change. Against internal photoemission, the conduction edges of insulators other than silica lay 0.5 eV too low on silicon, on average, and 0.5 eV too high on germanium. Barriers for holes were 0.7 eV too high on average, and Al₂O₃'s and HfO₂'s on silicon 0.9 to 2.3 eV too high. Nine of the alloy channels weren't compared, SiGe among them. The channel's gap, which the barrier for electrons subtracts, is unchecked, as are the density, the permittivity and the bonds.", "properties": {}}, "caveats": ["The potential feels no long-range field, and it sets where the ions near the interface end up, and so the interface's dipole. Melting eight pairs again in r²SCAN moved their mean barriers by up to 0.7 eV, and the standard errors leave that out.", "A stack has a gap if r²SCAN gives it over 0.3 eV at its one k-point. The others are averaged in, and the mean is unsound if they are the majority.", "By our own rule, a cell is partly crystallised if its cations' strongest Bragg peak is over half a perfect crystal's. Glassy ones have 0.15 to 0.4 of it, and some lie between.", "The hybrid's gaps of these glasses can miss those of real films by about 2 eV either way. Silica's is 9.9 eV against a measured 8.9 (Afanas'ev and Stesmans, 2000)."], "caution": "Some of these results are doubtful; see the notes after them.", "this_stack": {"electron_barrier_ev": 4.197, "hole_barrier_ev": 2.267, "r2scan_gap_at_one_k_point_ev": 0.94}, "mean_of_all_stacks": {"electron_barrier_ev": 3.756, "hole_barrier_ev": 2.709, "percent_with_a_gap": 90.0}, "partly_crystallised": false, "strongest_bragg_peak_of_the_cations": 0.082, "mean_atom_of_the_channel_faces": {"bonds_to_insulator_anions": 1.875, "bonds_to_insulator_cations": 0.5, "bonds_along_the_face": 0.0, "share_with_under_four_bonds": 0.25}, "largest_force_left_ev_angstrom": 0.427, "quench_ps": 14.7, "structure_from_learned_potential": {"lattice_angstrom": [[12.697, 0.0, 0.0], [0.0, 12.697, 0.0], [0.0, 0.0, 32.143]], "sites_fractional": [["Ga", 0.9859, 0.0262, 0.5085], ["In", 0.2245, 0.1743, 0.5029], ["Ga", 0.0183, 0.5251, 0.4841], ["In", 0.2267, 0.7407, 0.4745], ["Ga", 0.5295, 0.0281, 0.4965], ["In", 0.7383, 0.2449, 0.4875], ["Ga", 0.5278, 0.5292, 0.491], ["In", 0.6984, 0.7178, 0.5105], ["Sb", 0.1251, 0.361, 0.4518], ["Sb", 0.3861, 0.1219, 0.4463], ["Sb", 0.0966, 0.8974, 0.4466], ["Sb", 0.3884, 0.6205, 0.4403], ["Sb", 0.6111, 0.3826, 0.4436], ["Sb", 0.8848, 0.123, 0.4449], ["Sb", 0.615, 0.8705, 0.4514], ["Sb", 0.8663, 0.6378, 0.4485], ["Ga", 0.0059, 0.2538, 0.3972], ["In", 0.2464, 0.9974, 0.3953], ["Ga", 0.9936, 0.7543, 0.3976], ["In", 0.2429, 0.4886, 0.3963], ["Ga", 0.4955, 0.2503, 0.3945], ["In", 0.7476, 0.9938, 0.3972], ["Ga", 0.5037, 0.754, 0.3951], ["In", 0.7547, 0.5065, 0.3949], ["Sb", 0.1164, 0.125, 0.3456], ["Sb", 0.3836, 0.375, 0.3456], ["Sb", 0.1164, 0.625, 0.3456], ["Sb", 0.3836, 0.875, 0.3456], ["Sb", 0.6164, 0.125, 0.3456], ["Sb", 0.8836, 0.375, 0.3456], ["Sb", 0.6164, 0.625, 0.3456], ["Sb", 0.8836, 0.875, 0.3456], ["Ga", 0.0, 0.0, 0.2963], ["In", 0.25, 0.25, 0.2963], ["Ga", 0.0, 0.5, 0.2963], ["In", 0.25, 0.75, 0.2963], ["Ga", 0.5, 0.0, 0.2963], ["In", 0.75, 0.25, 0.2963], ["Ga", 0.5, 0.5, 0.2963], ["In", 0.75, 0.75, 0.2963], ["Sb", 0.1164, 0.375, 0.2469], ["Sb", 0.3836, 0.125, 0.2469], ["Sb", 0.1164, 0.875, 0.2469], ["Sb", 0.3836, 0.625, 0.2469], ["Sb", 0.6164, 0.375, 0.2469], ["Sb", 0.8836, 0.125, 0.2469], ["Sb", 0.6164, 0.875, 0.2469], ["Sb", 0.8836, 0.625, 0.2469], ["Ga", 0.0, 0.25, 0.1975], ["In", 0.25, 0.0, 0.1975], ["Ga", 0.0, 0.75, 0.1975], ["In", 0.25, 0.5, 0.1975], ["Ga", 0.5, 0.25, 0.1975], ["In", 0.75, 0.0, 0.1975], ["Ga", 0.5, 0.75, 0.1975], ["In", 0.75, 0.5, 0.1975], ["Sb", 0.1164, 0.125, 0.1481], ["Sb", 0.3836, 0.375, 0.1481], ["Sb", 0.1164, 0.625, 0.1481], ["Sb", 0.3836, 0.875, 0.1481], ["Sb", 0.6164, 0.125, 0.1481], ["Sb", 0.8836, 0.375, 0.1481], ["Sb", 0.6164, 0.625, 0.1481], ["Sb", 0.8836, 0.875, 0.1481], ["Ga", 0.0124, 0.9954, 0.1007], ["In", 0.252, 0.2478, 0.0992], ["Ga", 0.989, 0.5064, 0.0999], ["In", 0.2571, 0.7448, 0.0971], ["Ga", 0.4998, 0.9942, 0.0984], ["In", 0.7468, 0.2575, 0.0991], ["Ga", 0.494, 0.503, 0.0962], ["In", 0.7485, 0.748, 0.099], ["Sb", 0.1128, 0.3782, 0.0529], ["Sb", 0.3694, 0.1072, 0.0484], ["Sb", 0.1391, 0.8889, 0.0505], ["Sb", 0.4013, 0.638, 0.0418], ["Sb", 0.6114, 0.3687, 0.0419], ["Sb", 0.8923, 0.1304, 0.0571], ["Sb", 0.5965, 0.853, 0.0502], ["Sb", 0.8612, 0.609, 0.0488], ["Ga", 0.01, 0.2414, 0.0064], ["In", 0.2797, 0.981, 0.9802], ["Ga", 0.9835, 0.7681, 0.0261], ["In", 0.2487, 0.5085, 0.0078], ["Ga", 0.5305, 0.1873, 0.0094], ["In", 0.7631, 0.9736, 0.0264], ["Ga", 0.5177, 0.7736, 0.9665], ["In", 0.682, 0.5338, 0.987], ["Be", 0.8076, 0.8474, 0.747], ["Be", 0.8708, 0.9038, 0.9631], ["O", 0.7475, 0.9681, 0.653], ["Be", 0.2654, 0.0436, 0.6946], ["O", 0.8903, 0.4135, 0.6063], ["Be", 0.456, 0.2318, 0.6465], ["N", 0.5629, 0.106, 0.8468], ["O", 0.2936, 0.958, 0.7279], ["O", 0.5428, 0.3786, 0.8235], ["O", 0.4057, 0.1807, 0.6079], ["Be", 0.7374, 0.3757, 0.8385], ["O", 0.5286, 0.7857, 0.5563], ["Be", 0.893, 0.628, 0.8264], ["N", 0.2769, 0.0939, 0.5622], ["Be", 0.923, 0.4555, 0.7145], ["Be", 0.7453, 0.7085, 0.7864], ["Be", 0.9685, 0.0414, 0.5904], ["Be", 0.4667, 0.155, 0.8743], ["Be", 0.1641, 0.9717, 0.7363], ["O", 0.6661, 0.2581, 0.7771], ["Be", 0.3393, 0.6837, 0.6228], ["O", 0.0401, 0.6632, 0.9115], ["O", 0.4106, 0.8401, 0.6654], ["Be", 0.8404, 0.4637, 0.9101], ["Be", 0.6885, 0.9818, 0.6966], ["Be", 0.1777, 0.7428, 0.67], ["Be", 0.0325, 0.9122, 0.7684], ["N", 0.3889, 0.6206, 0.6643], ["O", 0.7271, 0.0057, 0.5721], ["Be", 0.677, 0.2019, 0.6693], ["Be", 0.3166, 0.872, 0.6344], ["N", 0.2932, 0.9007, 0.8923], ["O", 0.3513, 0.424, 0.824], ["Be", 0.4878, 0.0625, 0.8043], ["Be", 0.3559, 0.8527, 0.7139], ["Be", 0.8315, 0.0623, 0.8682], ["N", 0.1653, 0.0619, 0.9383], ["Be", 0.0063, 0.7608, 0.9401], ["O", 0.0587, 0.7149, 0.9806], ["Be", 0.2921, 0.2724, 0.6882], ["Be", 0.803, 0.4917, 0.5918], ["O", 0.7165, 0.5955, 0.6925], ["N", 0.1534, 0.9803, 0.7901], ["Be", 0.4002, 0.8618, 0.9148], ["O", 0.7739, 0.5528, 0.9311], ["Be", 0.6952, 0.1076, 0.5509], ["Be", 0.9153, 0.3164, 0.7677], ["Be", 0.6614, 0.394, 0.6419], ["Be", 0.7827, 0.2339, 0.7943], ["Be", 0.8938, 0.8357, 0.8273], ["Be", 0.5667, 0.1019, 0.6974], ["Be", 0.7012, 0.0513, 0.9376], ["O", 0.8833, 0.7294, 0.858], ["Be", 0.9372, 0.777, 0.6466], ["O", 0.7462, 0.1308, 0.9032], ["O", 0.1898, 0.5468, 0.5586], ["Be", 0.6282, 0.1614, 0.7526], ["Be", 0.9482, 0.6198, 0.5632], ["Be", 0.0421, 0.1052, 0.9313], ["N", 0.5114, 0.097, 0.7519], ["Be", 0.2911, 0.6359, 0.6949], ["Be", 0.1032, 0.2738, 0.6232], ["O", 0.7853, 0.9925, 0.9628], ["O", 0.077, 0.0497, 0.6164], ["O", 0.6406, 0.1176, 0.5084], ["Be", 0.9721, 0.3998, 0.5605], ["Be", 0.9989, 0.0555, 0.7116], ["Be", 0.0086, 0.4038, 0.6253], ["O", 0.3616, 0.0974, 0.8797], ["Be", 0.2882, 0.6154, 0.5585], ["N", 0.497, 0.5726, 0.863], ["O", 0.4691, 0.7585, 0.8177], ["O", 0.4035, 0.3182, 0.6747], ["N", 0.0022, 0.3766, 0.7391], ["O", 0.7022, 0.4912, 0.837], ["Be", 0.2809, 0.1844, 0.8897], ["Be", 0.711, 0.6622, 0.926], ["Be", 0.5814, 0.4946, 0.8408], ["Be", 0.2786, 0.9656, 0.5663], ["N", 0.2313, 0.7571, 0.6234], ["O", 0.4761, 0.857, 0.7436], ["Be", 0.2831, 0.9448, 0.7852], ["N", 0.079, 0.1304, 0.5325], ["Be", 0.4317, 0.3485, 0.7941], ["Be", 0.3713, 0.3195, 0.9174], ["O", 0.4907, 0.3727, 0.7503], ["N", 0.0339, 0.7187, 0.5706], ["Be", 0.7723, 0.4906, 0.7936], ["Be", 0.4881, 0.6691, 0.5596], ["N", 0.6821, 0.4434, 0.5961], ["O", 0.175, 0.1936, 0.778], ["Be", 0.8395, 0.8218, 0.8941], ["N", 0.9377, 0.856, 0.9264], ["O", 0.9424, 0.8907, 0.6641], ["Be", 0.866, 0.2208, 0.5664], ["O", 0.2876, 0.2383, 0.9361], ["Be", 0.525, 0.8102, 0.8521], ["N", 0.3965, 0.9707, 0.8118], ["Be", 0.286, 0.371, 0.8601], ["N", 0.0916, 0.3486, 0.5822], ["N", 0.1801, 0.5762, 0.6982], ["O", 0.8285, 0.6043, 0.5756], ["Be", 0.0354, 0.5191, 0.8649], ["Be", 0.1307, 0.3859, 0.748], ["O", 0.9638, 0.077, 0.8946], ["Be", 0.7176, 0.3193, 0.5906], ["Be", 0.1334, 0.1052, 0.6558], ["Be", 0.9629, 0.9451, 0.8905], ["O", 0.3141, 0.1607, 0.7123], ["O", 0.1007, 0.9215, 0.8745], ["Be", 0.6053, 0.7986, 0.7316], ["O", 0.8365, 0.7083, 0.6441], ["Be", 0.6826, 0.1591, 0.8545], ["N", 0.2248, 0.2605, 0.856], ["N", 0.4319, 0.9077, 0.9622], ["Be", 0.7418, 0.8951, 0.8324], ["Be", 0.1944, 0.7811, 0.7467], ["O", 0.9312, 0.5812, 0.7067], ["Be", 0.0489, 0.3132, 0.6992], ["O", 0.2478, 0.7242, 0.5392], ["N", 0.1592, 0.9154, 0.5691], ["O", 0.5851, 0.095, 0.9722], ["O", 0.1464, 0.6815, 0.7712], ["O", 0.9755, 0.511, 0.5394], ["Be", 0.7787, 0.6973, 0.601], ["O", 0.201, 0.2043, 0.6372], ["O", 0.5557, 0.979, 0.6885], ["O", 0.0112, 0.8344, 0.8081], ["Be", 0.9623, 0.2892, 0.9175], ["Be", 0.6513, 0.6716, 0.662], ["Be", 0.8105, 0.9156, 0.5632], ["O", 0.7377, 0.2846, 0.6389], ["O", 0.6049, 0.4067, 0.6826], ["O", 0.1913, 0.4721, 0.7723], ["O", 0.7029, 0.8867, 0.7286], ["O", 0.9186, 0.4814, 0.8726], ["O", 0.3738, 0.2362, 0.7901], ["Be", 0.9215, 0.3698, 0.847], ["Be", 0.8569, 0.3474, 0.6513], ["Be", 0.6221, 0.7885, 0.5892], ["Be", 0.0867, 0.7137, 0.8122], ["O", 0.1767, 0.5387, 0.9514], ["Be", 0.6014, 0.367, 0.7734], ["Be", 0.0443, 0.2511, 0.5496], ["O", 0.5597, 0.1852, 0.6608], ["Be", 0.6342, 0.5565, 0.5814], ["Be", 0.1536, 0.9534, 0.6191], ["Be", 0.2855, 0.1688, 0.6048], ["Be", 0.9909, 0.1636, 0.8582], ["Be", 0.3652, 0.5318, 0.6264], ["O", 0.485, 0.0152, 0.5518], ["Be", 0.5913, 0.9984, 0.8687], ["Be", 0.8338, 0.6268, 0.6794], ["N", 0.3312, 0.4329, 0.9028], ["N", 0.9059, 0.0968, 0.6825], ["Be", 0.7628, 0.2549, 0.9049], ["Be", 0.1265, 0.6493, 0.5414], ["O", 0.2612, 0.4616, 0.6262], ["O", 0.9086, 0.145, 0.5986], ["O", 0.25, 0.9784, 0.6479], ["O", 0.4724, 0.2697, 0.8933], ["O", 0.9318, 0.2927, 0.5385], ["O", 0.0057, 0.115, 0.8159], ["O", 0.6489, 0.6659, 0.612], ["O", 0.5788, 0.8927, 0.6144], ["N", 0.5916, 0.6453, 0.9512], ["Be", 0.1816, 0.4503, 0.5869], ["Be", 0.8226, 0.1414, 0.7161], ["O", 0.9507, 0.9996, 0.7537], ["Be", 0.4588, 0.7213, 0.6731], ["Be", 0.2156, 0.4781, 0.9114], ["N", 0.9971, 0.2851, 0.8694], ["Be", 0.2855, 0.5044, 0.7993], ["Be", 0.4184, 0.8473, 0.79], ["Be", 0.2557, 0.7134, 0.8055], ["Be", 0.0021, 0.8185, 0.7008], ["O", 0.7426, 0.2283, 0.5585], ["O", 0.8822, 0.8629, 0.0087], ["Be", 0.1795, 0.4981, 0.6593], ["N", 0.843, 0.9315, 0.8596], ["Be", 0.4006, 0.1679, 0.7509], ["O", 0.3581, 0.8871, 0.5855], ["O", 0.2649, 0.7579, 0.7072], ["Be", 0.0985, 0.7236, 0.6149], ["O", 0.0197, 0.6173, 0.8331], ["Be", 0.0528, 0.6002, 0.6785], ["O", 0.6834, 0.4722, 0.7551], ["Be", 0.9234, 0.0976, 0.7822], ["N", 0.5877, 0.5974, 0.5353], ["Be", 0.4354, 0.6462, 0.8271], ["O", 0.1798, 0.7425, 0.8434], ["Be", 0.494, 0.3709, 0.7026], ["Be", 0.9911, 0.6892, 0.8718], ["O", 0.7485, 0.8019, 0.57], ["Be", 0.3501, 0.9868, 0.858], ["O", 0.0969, 0.8613, 0.7305], ["Be", 0.5299, 0.9934, 0.9538], ["O", 0.6455, 0.6996, 0.7595], ["Be", 0.5597, 0.3064, 0.8625], ["N", 0.0453, 0.2272, 0.9516], ["N", 0.1285, 0.0784, 0.7057], ["N", 0.8392, 0.359, 0.8076], ["Be", 0.7078, 0.4484, 0.7065], ["N", 0.3934, 0.6118, 0.5847], ["Be", 0.1792, 0.1907, 0.9467], ["O", 0.3286, 0.6151, 0.8064], ["O", 0.7891, 0.1354, 0.8291], ["O", 0.6254, 0.8875, 0.849], ["O", 0.1772, 0.308, 0.71], ["Be", 0.5319, 0.8797, 0.6605], ["Be", 0.0384, 0.8503, 0.5615], ["Be", 0.2024, 0.8329, 0.8713], ["Be", 0.5051, 0.9745, 0.7339], ["N", 0.0492, 0.7273, 0.6631], ["Be", 0.1154, 0.0996, 0.7963], ["Be", 0.5235, 0.6513, 0.9022], ["O", 0.8422, 0.3362, 0.9235], ["Be", 0.6819, 0.9637, 0.6144], ["Be", 0.2414, 0.807, 0.5753], ["Be", 0.0968, 0.6268, 0.9507], ["O", 0.611, 0.9696, 0.917], ["Be", 0.2601, 0.2302, 0.8086], ["O", 0.7882, 0.8232, 0.7966], ["Be", 0.4074, 0.0964, 0.5726], ["O", 0.8699, 0.1963, 0.7583], ["O", 0.7293, 0.7749, 0.9105], ["Be", 0.1165, 0.325, 0.8663], ["O", 0.9013, 0.7741, 0.7312], ["Be", 0.1884, 0.1816, 0.7304], ["N", 0.5055, 0.7842, 0.9019], ["Be", 0.1462, 0.055, 0.5652], ["Be", 0.8648, 0.9841, 0.6651], ["Be", 0.4824, 0.8955, 0.5742], ["N", 0.9385, 0.9432, 0.5562], ["O", 0.5767, 0.7553, 0.6822], ["Be", 0.0947, 0.918, 0.8267], ["Be", 0.9353, 0.1746, 0.6459], ["Be", 0.4035, 0.4871, 0.8675], ["Be", 0.165, 0.5746, 0.7473], ["O", 0.6838, 0.2933, 0.8697], ["O", 0.107, 0.6366, 0.4918], ["O", 0.8224, 0.4111, 0.6913], ["O", 0.1331, 0.4517, 0.8755], ["Be", 0.6807, 0.5942, 0.741], ["N", 0.697, 0.1235, 0.7106], ["Be", 0.8998, 0.6567, 0.7454], ["O", 0.0599, 0.5012, 0.6454], ["N", 0.8292, 0.6109, 0.7842], ["Be", 0.6308, 0.8458, 0.9016], ["Be", 0.1898, 0.975, 0.9031], ["O", 0.289, 0.8156, 0.7806], ["N", 0.9954, 0.2893, 0.6544]]}, "structure_after_r2scan": {"lattice_angstrom": [[12.697, 0.0, 0.0], [0.0, 12.697, 0.0], [0.0, 0.0, 32.143]], "sites_fractional": [["Ga", 0.9941, 0.0236, 0.507], ["In", 0.2325, 0.1727, 0.5018], ["Ga", 0.0269, 0.5219, 0.4828], ["In", 0.2321, 0.741, 0.4731], ["Ga", 0.5381, 0.0234, 0.4951], ["In", 0.7416, 0.2442, 0.4864], ["Ga", 0.5313, 0.5302, 0.4904], ["In", 0.7139, 0.7095, 0.5099], ["Sb", 0.1293, 0.3584, 0.4505], ["Sb", 0.3931, 0.1205, 0.4457], ["Sb", 0.1007, 0.8957, 0.4457], ["Sb", 0.3927, 0.6227, 0.4396], ["Sb", 0.6127, 0.3803, 0.4437], ["Sb", 0.8882, 0.1237, 0.4448], ["Sb", 0.6235, 0.8643, 0.452], ["Sb", 0.8731, 0.6342, 0.448], ["Ga", 0.0063, 0.2535, 0.3966], ["In", 0.2499, 0.0002, 0.3955], ["Ga", 0.9956, 0.7547, 0.397], ["In", 0.2456, 0.4902, 0.3966], ["Ga", 0.4965, 0.2507, 0.3942], ["In", 0.7486, 0.9944, 0.398], ["Ga", 0.5078, 0.7569, 0.3949], ["In", 0.7547, 0.5067, 0.3951], ["Sb", 0.1164, 0.125, 0.3456], ["Sb", 0.3836, 0.375, 0.3456], ["Sb", 0.1164, 0.625, 0.3456], ["Sb", 0.3836, 0.875, 0.3456], ["Sb", 0.6164, 0.125, 0.3456], ["Sb", 0.8836, 0.375, 0.3456], ["Sb", 0.6164, 0.625, 0.3456], ["Sb", 0.8836, 0.875, 0.3456], ["Ga", 0.0, 0.0, 0.2963], ["In", 0.25, 0.25, 0.2963], ["Ga", 0.0, 0.5, 0.2963], ["In", 0.25, 0.75, 0.2963], ["Ga", 0.5, 0.0, 0.2963], ["In", 0.75, 0.25, 0.2963], ["Ga", 0.5, 0.5, 0.2963], ["In", 0.75, 0.75, 0.2963], ["Sb", 0.1164, 0.375, 0.2469], ["Sb", 0.3836, 0.125, 0.2469], ["Sb", 0.1164, 0.875, 0.2469], ["Sb", 0.3836, 0.625, 0.2469], ["Sb", 0.6164, 0.375, 0.2469], ["Sb", 0.8836, 0.125, 0.2469], ["Sb", 0.6164, 0.875, 0.2469], ["Sb", 0.8836, 0.625, 0.2469], ["Ga", 0.0, 0.25, 0.1975], ["In", 0.25, 0.0, 0.1975], ["Ga", 0.0, 0.75, 0.1975], ["In", 0.25, 0.5, 0.1975], ["Ga", 0.5, 0.25, 0.1975], ["In", 0.75, 0.0, 0.1975], ["Ga", 0.5, 0.75, 0.1975], ["In", 0.75, 0.5, 0.1975], ["Sb", 0.1164, 0.125, 0.1481], ["Sb", 0.3836, 0.375, 0.1481], ["Sb", 0.1164, 0.625, 0.1481], ["Sb", 0.3836, 0.875, 0.1481], ["Sb", 0.6164, 0.125, 0.1481], ["Sb", 0.8836, 0.375, 0.1481], ["Sb", 0.6164, 0.625, 0.1481], ["Sb", 0.8836, 0.875, 0.1481], ["Ga", 0.0141, 0.9948, 0.0994], ["In", 0.2532, 0.2462, 0.0971], ["Ga", 0.993, 0.5025, 0.0994], ["In", 0.2549, 0.7474, 0.0958], ["Ga", 0.4965, 0.9953, 0.0969], ["In", 0.7459, 0.2594, 0.0975], ["Ga", 0.4946, 0.5014, 0.0947], ["In", 0.7481, 0.7476, 0.0985], ["Sb", 0.117, 0.3813, 0.0493], ["Sb", 0.3627, 0.1002, 0.0448], ["Sb", 0.1381, 0.8895, 0.0468], ["Sb", 0.4044, 0.6411, 0.0414], ["Sb", 0.6122, 0.3715, 0.0389], ["Sb", 0.8955, 0.1334, 0.0555], ["Sb", 0.5975, 0.8547, 0.0489], ["Sb", 0.8641, 0.6077, 0.0484], ["Ga", 0.0124, 0.2449, 0.0032], ["In", 0.2916, 0.9816, 0.9651], ["Ga", 0.9825, 0.7648, 0.0222], ["In", 0.252, 0.515, 0.0035], ["Ga", 0.5267, 0.1882, 0.009], ["In", 0.7662, 0.9753, 0.0259], ["Ga", 0.5342, 0.7782, 0.963], ["In", 0.6975, 0.5379, 0.9853], ["Be", 0.8179, 0.842, 0.746], ["Be", 0.876, 0.9114, 0.9622], ["O", 0.7577, 0.9662, 0.6511], ["Be", 0.2765, 0.0425, 0.6913], ["O", 0.8991, 0.4115, 0.6036], ["Be", 0.4654, 0.2312, 0.6449], ["N", 0.5709, 0.1091, 0.8452], ["O", 0.3073, 0.9585, 0.7246], ["O", 0.5535, 0.3801, 0.8213], ["O", 0.4145, 0.1805, 0.6059], ["Be", 0.7445, 0.3738, 0.8352], ["O", 0.5369, 0.7844, 0.5543], ["Be", 0.9124, 0.6186, 0.8326], ["N", 0.2862, 0.0917, 0.5601], ["Be", 0.9343, 0.455, 0.7127], ["Be", 0.7621, 0.7023, 0.7868], ["Be", 0.9768, 0.0392, 0.589], ["Be", 0.4737, 0.1538, 0.8734], ["Be", 0.1775, 0.9713, 0.7338], ["O", 0.6761, 0.2589, 0.7743], ["Be", 0.348, 0.6808, 0.6192], ["O", 0.1097, 0.7323, 0.9054], ["O", 0.4213, 0.8384, 0.6634], ["Be", 0.8492, 0.4731, 0.9043], ["Be", 0.6993, 0.9798, 0.695], ["Be", 0.1868, 0.7401, 0.667], ["Be", 0.0471, 0.9151, 0.7673], ["N", 0.3999, 0.6184, 0.6603], ["O", 0.7354, 0.003, 0.5702], ["Be", 0.6869, 0.2004, 0.6673], ["Be", 0.3269, 0.8696, 0.6325], ["N", 0.2915, 0.8971, 0.8967], ["O", 0.3628, 0.4262, 0.8219], ["Be", 0.4975, 0.0613, 0.803], ["Be", 0.3652, 0.8503, 0.712], ["Be", 0.845, 0.0663, 0.8646], ["N", 0.1698, 0.072, 0.9314], ["Be", 0.0308, 0.792, 0.9381], ["O", 0.0525, 0.7142, 0.975], ["Be", 0.3078, 0.2768, 0.6892], ["Be", 0.8118, 0.489, 0.5893], ["O", 0.7269, 0.5956, 0.6905], ["N", 0.1669, 0.9755, 0.7878], ["Be", 0.4094, 0.859, 0.9133], ["O", 0.7885, 0.5601, 0.9284], ["Be", 0.7027, 0.1043, 0.5491], ["Be", 0.9257, 0.3159, 0.765], ["Be", 0.6731, 0.3925, 0.6404], ["Be", 0.7925, 0.2332, 0.7915], ["Be", 0.908, 0.8335, 0.826], ["Be", 0.5776, 0.1004, 0.6956], ["Be", 0.7143, 0.0541, 0.9342], ["O", 0.9105, 0.7329, 0.8619], ["Be", 0.9465, 0.7752, 0.6454], ["O", 0.756, 0.136, 0.9016], ["O", 0.1981, 0.5432, 0.5544], ["Be", 0.6386, 0.1606, 0.7507], ["Be", 0.9553, 0.6174, 0.5611], ["Be", 0.0457, 0.114, 0.9265], ["N", 0.522, 0.0947, 0.7503], ["Be", 0.3013, 0.6341, 0.691], ["Be", 0.112, 0.2728, 0.6204], ["O", 0.7915, 0.9999, 0.963], ["O", 0.0863, 0.046, 0.6138], ["O", 0.6482, 0.1143, 0.5064], ["Be", 0.9795, 0.3973, 0.5584], ["Be", 0.0116, 0.0552, 0.7089], ["Be", 0.0177, 0.4034, 0.6228], ["O", 0.3698, 0.0934, 0.8805], ["Be", 0.2964, 0.6122, 0.555], ["N", 0.5093, 0.5735, 0.8615], ["O", 0.4822, 0.757, 0.8155], ["O", 0.4156, 0.3211, 0.6725], ["N", 0.0145, 0.3757, 0.737], ["O", 0.7143, 0.4906, 0.8364], ["Be", 0.2881, 0.1826, 0.8888], ["Be", 0.7255, 0.6687, 0.9242], ["Be", 0.5937, 0.4947, 0.8394], ["Be", 0.2877, 0.9633, 0.5645], ["N", 0.2401, 0.7542, 0.6205], ["O", 0.4923, 0.856, 0.7424], ["Be", 0.2956, 0.9417, 0.7836], ["N", 0.0875, 0.1279, 0.5305], ["Be", 0.443, 0.3506, 0.7916], ["Be", 0.38, 0.3206, 0.9154], ["O", 0.502, 0.3755, 0.7479], ["N", 0.042, 0.7154, 0.5678], ["Be", 0.7875, 0.4927, 0.793], ["Be", 0.4972, 0.6682, 0.5574], ["N", 0.6911, 0.441, 0.5942], ["O", 0.1914, 0.1879, 0.7758], ["Be", 0.8569, 0.8281, 0.8934], ["N", 0.9498, 0.8764, 0.926], ["O", 0.9521, 0.8888, 0.6625], ["Be", 0.8743, 0.2192, 0.564], ["O", 0.2954, 0.2415, 0.9348], ["Be", 0.5351, 0.8152, 0.8493], ["N", 0.4074, 0.9668, 0.8124], ["Be", 0.3006, 0.3706, 0.8581], ["N", 0.099, 0.3472, 0.5792], ["N", 0.1911, 0.5727, 0.6951], ["O", 0.8344, 0.6024, 0.5726], ["Be", 0.0526, 0.5184, 0.8583], ["Be", 0.1424, 0.3881, 0.7455], ["O", 0.9689, 0.0886, 0.8895], ["Be", 0.7259, 0.3166, 0.5892], ["Be", 0.1425, 0.104, 0.6528], ["Be", 0.9751, 0.9548, 0.8859], ["O", 0.3276, 0.1617, 0.7097], ["O", 0.1, 0.9281, 0.8709], ["Be", 0.6183, 0.7976, 0.731], ["O", 0.8465, 0.7062, 0.642], ["Be", 0.6921, 0.1617, 0.8525], ["N", 0.2382, 0.2613, 0.8539], ["N", 0.4471, 0.9094, 0.959], ["Be", 0.7549, 0.8946, 0.8305], ["Be", 0.2055, 0.7811, 0.7422], ["O", 0.9426, 0.5799, 0.7059], ["Be", 0.0602, 0.3114, 0.6971], ["O", 0.2547, 0.7222, 0.5368], ["N", 0.1681, 0.9131, 0.5665], ["O", 0.5863, 0.1001, 0.972], ["O", 0.1591, 0.6824, 0.7674], ["O", 0.9816, 0.5086, 0.5373], ["Be", 0.7874, 0.6949, 0.5993], ["O", 0.2068, 0.2013, 0.633], ["O", 0.5667, 0.9778, 0.6864], ["O", 0.0204, 0.8293, 0.8036], ["Be", 0.9707, 0.2969, 0.913], ["Be", 0.6612, 0.6705, 0.6601], ["Be", 0.8187, 0.9132, 0.5612], ["O", 0.7488, 0.2823, 0.637], ["O", 0.6182, 0.406, 0.6812], ["O", 0.2017, 0.4747, 0.7706], ["O", 0.7152, 0.8855, 0.7273], ["O", 0.9298, 0.4967, 0.8657], ["O", 0.3868, 0.2374, 0.7878], ["Be", 0.9305, 0.3751, 0.8427], ["Be", 0.8687, 0.3456, 0.6496], ["Be", 0.6304, 0.7866, 0.5871], ["Be", 0.0951, 0.7199, 0.8062], ["O", 0.1899, 0.5564, 0.9455], ["Be", 0.6129, 0.3681, 0.7707], ["Be", 0.0516, 0.2489, 0.547], ["O", 0.5688, 0.1841, 0.6592], ["Be", 0.6426, 0.5541, 0.5799], ["Be", 0.1636, 0.9507, 0.6168], ["Be", 0.2939, 0.1683, 0.6024], ["Be", 0.0014, 0.1727, 0.8533], ["Be", 0.374, 0.5288, 0.6229], ["O", 0.4941, 0.0133, 0.5503], ["Be", 0.6027, 0.0021, 0.8668], ["Be", 0.8448, 0.63, 0.6794], ["N", 0.3428, 0.4352, 0.9009], ["N", 0.9169, 0.0955, 0.6799], ["Be", 0.771, 0.2601, 0.902], ["Be", 0.1348, 0.6474, 0.5389], ["O", 0.2689, 0.4599, 0.6226], ["O", 0.9191, 0.1445, 0.5959], ["O", 0.2604, 0.9756, 0.6451], ["O", 0.4793, 0.2697, 0.8908], ["O", 0.9391, 0.2909, 0.5356], ["O", 0.0193, 0.122, 0.8119], ["O", 0.6576, 0.6649, 0.6101], ["O", 0.5885, 0.8902, 0.6126], ["N", 0.6062, 0.6491, 0.949], ["Be", 0.1895, 0.4481, 0.5836], ["Be", 0.833, 0.1399, 0.7136], ["O", 0.9656, 0.0012, 0.7512], ["Be", 0.4686, 0.7195, 0.6707], ["Be", 0.229, 0.4855, 0.9079], ["N", 0.0091, 0.2945, 0.8653], ["Be", 0.2928, 0.5078, 0.7995], ["Be", 0.4326, 0.8456, 0.7875], ["Be", 0.2677, 0.7218, 0.8024], ["Be", 0.0125, 0.8173, 0.6991], ["O", 0.7501, 0.2258, 0.5566], ["O", 0.8798, 0.86, 0.0066], ["Be", 0.1883, 0.4962, 0.6559], ["N", 0.8561, 0.9341, 0.8566], ["Be", 0.4123, 0.1668, 0.7489], ["O", 0.3673, 0.8851, 0.5835], ["O", 0.2745, 0.7557, 0.7032], ["Be", 0.1064, 0.7199, 0.6125], ["O", 0.0479, 0.6257, 0.8351], ["Be", 0.0617, 0.5982, 0.676], ["O", 0.6959, 0.4741, 0.7536], ["Be", 0.9389, 0.0998, 0.7783], ["N", 0.5974, 0.5958, 0.5336], ["Be", 0.4442, 0.6476, 0.8272], ["O", 0.1882, 0.7759, 0.8347], ["Be", 0.5064, 0.3728, 0.7004], ["Be", 0.0275, 0.7095, 0.8703], ["O", 0.7576, 0.7991, 0.5676], ["Be", 0.3569, 0.9847, 0.8581], ["O", 0.1087, 0.8616, 0.7276], ["Be", 0.5408, 0.9983, 0.9518], ["O", 0.6625, 0.6975, 0.7586], ["Be", 0.5667, 0.3033, 0.8592], ["N", 0.0496, 0.2345, 0.9485], ["N", 0.1415, 0.0777, 0.7027], ["N", 0.8479, 0.3599, 0.8047], ["Be", 0.7209, 0.4464, 0.7054], ["N", 0.4022, 0.6076, 0.5809], ["Be", 0.1846, 0.1974, 0.9438], ["O", 0.3314, 0.6195, 0.8105], ["O", 0.7976, 0.1384, 0.827], ["O", 0.6374, 0.8913, 0.8472], ["O", 0.1904, 0.3084, 0.7083], ["Be", 0.5428, 0.8773, 0.659], ["Be", 0.0468, 0.8478, 0.5594], ["Be", 0.1946, 0.816, 0.8803], ["Be", 0.5166, 0.973, 0.7316], ["N", 0.059, 0.7253, 0.6607], ["Be", 0.1293, 0.0955, 0.7945], ["Be", 0.5371, 0.6528, 0.8999], ["O", 0.8516, 0.3464, 0.9172], ["Be", 0.6908, 0.9618, 0.613], ["Be", 0.2486, 0.8046, 0.5731], ["Be", 0.1238, 0.6554, 0.9442], ["O", 0.6228, 0.9745, 0.9151], ["Be", 0.2735, 0.2292, 0.8065], ["O", 0.8013, 0.8187, 0.7963], ["Be", 0.4166, 0.0948, 0.5709], ["O", 0.8796, 0.1962, 0.7556], ["O", 0.7433, 0.7816, 0.9086], ["Be", 0.1302, 0.3278, 0.863], ["O", 0.9099, 0.7695, 0.729], ["Be", 0.2017, 0.1801, 0.728], ["N", 0.518, 0.7868, 0.8994], ["Be", 0.1544, 0.0522, 0.5637], ["Be", 0.8746, 0.982, 0.6635], ["Be", 0.491, 0.8931, 0.5726], ["N", 0.9464, 0.9411, 0.5545], ["O", 0.5871, 0.7532, 0.6807], ["Be", 0.1243, 0.8941, 0.8244], ["Be", 0.9444, 0.1741, 0.6436], ["Be", 0.4159, 0.4883, 0.8658], ["Be", 0.1769, 0.5752, 0.7442], ["O", 0.6907, 0.2933, 0.8669], ["O", 0.1127, 0.6361, 0.4892], ["O", 0.8342, 0.4097, 0.6895], ["O", 0.1468, 0.4548, 0.8729], ["Be", 0.6859, 0.593, 0.7379], ["N", 0.7072, 0.122, 0.7086], ["Be", 0.9141, 0.654, 0.7461], ["O", 0.0688, 0.5012, 0.6422], ["N", 0.8515, 0.6093, 0.7875], ["Be", 0.6445, 0.8508, 0.8987], ["Be", 0.1858, 0.9792, 0.898], ["O", 0.3075, 0.8143, 0.7746], ["N", 0.0051, 0.2889, 0.6521]]}, "definitions": "The barrier for holes is the channel's valence edge less the insulator's, and that for electrons is the insulator's conduction edge less the channel's. By our own rule, the glass's valence edge passes over one filled level for every 20 anions, which in oxides usually puts it 0.2 to 0.7 eV under the highest, and with nitrogen can put it further. Its conduction edge passes over up to as many empty levels that are spread over fewer than ten atoms.", "notes_on_the_results": {"caveats": ["The channel has next to no gap in this calculation, and any that the real one has would lower the barrier for electrons."]}, "run_times": ["r²SCAN and HSE06 on the channel's crystal in our DFT code (8 atoms): 296 s on 16 vCPUs (Intel Xeon).", "melt, quench and vibrations of the glass with PET-MAD, 6 runs (161 atoms): 1,662 to 3,516 s each on 4 vCPUs (AMD EPYC, Intel Xeon).", "r²SCAN relaxation of the glass in our DFT code, 6 runs (161 atoms): 75 to 212 s each on 16 vCPUs (AMD EPYC).", "levels of the glass in our DFT code, once with HSE06 and twice with dielectric-dependent PBE0, 6 runs (161 atoms): 147 to 275 s each on 16 vCPUs (AMD EPYC).", "melt and quench of the insulator on the channel with PET-MAD, 10 runs (340 atoms): 955 to 3,352 s each on 16 vCPUs (AMD EPYC, Intel Xeon).", "r²SCAN relaxation of the stack in our DFT code, 10 runs (340 atoms): 241 to 837 s each on 16 vCPUs (AMD EPYC, Intel Xeon)."]}